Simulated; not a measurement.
{"formula": "YSe3", "space_group": "Cmcm", "property": "band gap", "method": {"name": "HSE06, without phonons or spin–orbit coupling", "program": "dft", "known_error": "In our tests HSE06 closed several narrow gaps, of up to 0.3 eV, and an optical one of 0.75 eV. A zero can also be false where the real crystal has a lower symmetry."}, "notes": ["The calculation keeps the crystal's symmetry, so it could miss a gap that needs orbitals or charges to order, or atoms to pair."], "structure": {"cell": {"a": 3.893, "b": 24.321, "c": 3.898}, "sites": [["Y", "4c", 0, 0.1702, 0.25], ["Se", "4c", 0, 0.2945, 0.25], ["Se", "4c", 0, 0.5726, 0.25], ["Se", "4c", 0, 0.9276, 0.25]], "relaxed_in": "r²SCAN+rVV10", "starting_structure": "a calculated one from the Open Quantum Materials Database"}, "values": {"band_gap_eV": 0.0}, "ground_state": {"method": "r²SCAN+rVV10", "program": "dft", "energy_above_hull_meV_per_atom": 17, "band_gap_eV": 0.0, "magnetic_order": "none"}, "run_times": {"this_property": ["HSE06 single point with band energies (8 atoms, 100 k-points, bands at 9 k-points): 2.7 min on 16 vCPUs (AMD EPYC)."]}}